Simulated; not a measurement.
{"formula": "K3TlFe2Cl9", "space_group": "Cm", "property": "band gap", "method": {"name": "HSE06, without phonons or spin–orbit coupling, but for the values that name the coupling", "program": "dft", "known_error": "In our tests on 44 magnetic insulators of 3d metals, HSE06 missed the measured gap, mostly an edge of absorption, by 0.7 eV on average, and was usually too wide."}, "notes": ["The least direct gap is taken within one spin.", "HSE06's band edges were sought on its k-mesh, at points where the ground state's bands lie at or near their edges, and where its own levels pointed to a narrower gap. So a place that symmetry doesn't fix is usually taken from those bands, and is only rough.", "That is with the moments along c, and is only an estimate, since a magnet's band edges may be other states in the two methods.", "Coordinates of k are in the reciprocal axes of the conventional cell.", "The remaining notes are on the crystal's structure and ground state.", "r²SCAN+U+rVV10 can choose the wrong magnetic order, or give one to a crystal that really has none.", "With a U, an order of the d orbitals can distort a crystal far more than it really does."], "caution": "The crystal's structure or ground state is in some doubt; see the notes after the results.", "structure": {"cell": {"a": 12.18, "b": 6.994, "c": 9.503, "beta": 90.61}, "sites": [["K", "2a", 0, 0, 0], ["K", "2a", 0.3118, 0, 0.2923], ["K", "2a", 0.6471, 0, 0.6239], ["Tl", "2a", 0.332, 0, 0.8145], ["Fe", "2a", 0.6578, 0, 0.163], ["Fe", "2a", 0.9814, 0, 0.4634], ["Cl", "2a", 0.0984, 0, 0.666], ["Cl", "2a", 0.4779, 0, 0.0629], ["Cl", "2a", 0.8566, 0, 0.2622], ["Cl", "4b", 0.0974, 0.2458, 0.35], ["Cl", "4b", 0.2149, 0.2532, 0.0079], ["Cl", "4b", 0.3727, 0.2594, 0.5618]], "relaxed_in": "r²SCAN+U+rVV10 (U = 2.5 eV on Fe)", "starting_structure": "a calculated one from the Alexandria database"}, "values": {"band_gap_eV": 1.57, "gap_type": "between opposite spins", "valence_top_at": "zone-boundary point k = (1, 0, −0.5)", "conduction_bottom_at": "near k = (1, 0.33, −0.5)", "least_direct_gap_eV": 1.95, "least_direct_gap_at": "near k = (1, 0.33, 0)", "band_gap_with_spin_orbit_eV": 1.54, "sizes_of_the_largest_moments_within_atomic_spheres_μB": {"Fe": 4.07, "Cl": 0.11}}, "ground_state": {"method": "r²SCAN+U+rVV10", "program": "dft", "energy_above_hull_meV_per_atom": 71, "band_gap_eV": 1.12, "band_gap_with_spin_orbit_eV": 1.09, "magnetic_order": "ferrimagnetic"}, "notes_on_the_results": {"notes": ["The valence top is in the majority spin, and the conduction bottom in the other.", "At their nearest, the two edges' k-points lie 0.30 Å⁻¹ apart.", "The gap with spin–orbit coupling is HSE06's, less the 0.03 eV that the coupling takes from the gap in r²SCAN+U+rVV10 on this structure.", "The remaining notes are on the crystal's structure and ground state.", "The crystal's relaxation moved far from the starting structure.", "The crystal's relaxation began in space group P-3m1 with 15 atoms in the primitive cell, and didn't keep that symmetry."]}, "run_times": {"this_property": ["HSE06 single point with band energies, 2 runs (15 atoms, 18 k-points, bands at 7 k-points, spin-polarised): 66 to 87 s each on 16 vCPUs (Intel Xeon).", "PBEsol+U single point, 2 runs (15 atoms, 9 k-points, spin-polarised): 11 to 13 s each on 4 vCPUs (Intel Xeon).", "PBEsol+U search for the lowest filling of the orbitals (15 atoms, 9 k-points, spin-polarised, light settings): 43 s on 4 vCPUs (Intel Xeon).", "Together these used 45 vCPU-minutes."]}}